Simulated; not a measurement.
{"formula": "Pr2SiO4Te", "space_group": "Pbcm", "property": "lattice thermal conductivity", "of": {"temperature_K": 300}, "method": {"name": "the phonons' Boltzmann equation with three-phonon, four-phonon and isotope scattering, and wave-like tunnelling between branches, on forces from r²SCAN", "program": "Our DFT code, phono3py 4.13 and FourPhonon 1.3, with our own scripts for the force constants", "known_error": "In our test of r²SCAN near 300 K on 44 crystals that are bonded in three dimensions, it lay typically 13% above single crystals' measured values and 50% above polycrystals', and one in ten was off by a factor of 2."}, "notes": ["The conductivity is a mean over directions, for the perfect lattice as it is at 0 K, whether or not that survives to this temperature.", "The force constants were fitted to the forces in 46 randomly displaced supercells, with Born charges found by perturbation theory in our DFT code with r²SCAN.", "The strongest bonds set the cubic forces' share, which says little of a loosely held atom.", "The carriers' medians are weighted by the heat that each mode carries, and that of the free path needn't be the product of the other two. These medians follow whichever modes still carry the heat, so more scattering can raise them.", "Branches are counted from the lowest at each wavevector.", "The phonons' mesh has 147 wavevectors, and a listed mode's share of the heat is that of all its equivalent wavevectors together. The modes nearest Γ also stand for the longer waves that the mesh misses, so their shares, and those of the lowest frequencies, depend on the mesh.", "Tunnelling between branches is in the conductivity, and is left out of the shares of the heat and of the medians.", "The 4f levels of Pr, which scatter phonons and hold heat in a real crystal, are left out.", "An element's sites are numbered in the order in which the structure lists them.", "Wavevectors q are in the reciprocal axes of the conventional cell.", "Our tests of these vibrations against measurement had no crystal with a partly filled 4f shell in the core.", "The values leave out spin–orbit coupling.", "The remaining notes are on the crystal's structure and ground state.", "Pr is calculated as trivalent, with its 4f electrons held in the core, so their moment and levels are left out. Its PAW file is pslibrary's, regenerated with an added f projector that was set by agreement with VASP.", "Pr's filled 4f level can really lie above the anions' bands, and narrow the gap greatly.", "The gap in r²SCAN is usually too narrow, unless a real 4f level lies inside it.", "The ground state's values with spin–orbit coupling are our DFT code's without it, plus the changes that VASP finds in r²SCAN, since our DFT code can't add it with our PAW files that hold 4f electrons in the core."], "values": {"conductivity_W_per_m_K": 2.8, "conductivity_by_axis_W_per_m_K": {"a": 3.0, "b": 3.1, "c": 2.2}, "isotopically_pure_conductivity_W_per_m_K": 2.8, "conductivity_in_100_nm_grains_W_per_m_K": 2.2, "conductivity_by_axis_within_one_100_nm_grain_W_per_m_K": {"a": 2.3, "b": 2.4, "c": 1.8}, "frequency_below_which_heat_is_carried_in_100_nm_grains_cm-1": {"50%": 69, "90%": 243}, "percent_of_heat_by_the_lowest_three_branches_in_100_nm_grains": 39, "lattice_thermal_diffusivity_mm2_per_s": 1.4, "isochoric_heat_capacity_MJ_per_m3_K": 1.94, "heat_carriers": {"median_free_path_nm": 17, "median_speed_km_per_s": 2.2, "median_lifetime_ps": 8.2, "percent_of_heat_capacity_that_carries_half_the_heat": 1.4}, "frequency_below_which_heat_is_carried_cm-1": {"50%": 56, "90%": 173}, "percent_of_heat_by_frequency_cm-1": {"0 to 50": 43, "50 to 100": 34, "100 to 150": 9, "150 to 200": 5, "200 to 250": 2, "250 to 300": 2, "300 to 350": 1, "over 350": 4}, "percent_of_heat_by_branch": {"1": 18, "2": 18, "3": 13, "4": 6, "5": 3, "6": 3, "7 to 96": 39}, "modes_that_carry_the_most_heat": [{"branch": 3, "at": "q = (1/7, 0, 0)", "equivalent_wavevectors": 2, "frequency_cm-1": 43, "speed_km_per_s": 5.3, "lifetime_ps": 24, "percent_of_heat": 4.8}, {"branch": 3, "at": "q = (0, 1/7, 0)", "equivalent_wavevectors": 2, "frequency_cm-1": 33, "speed_km_per_s": 4.8, "lifetime_ps": 25, "percent_of_heat": 3.3}, {"branch": 4, "at": "q = (1/7, 1/7, 0)", "equivalent_wavevectors": 4, "frequency_cm-1": 52, "speed_km_per_s": 4.3, "lifetime_ps": 12, "percent_of_heat": 2.8}, {"branch": 2, "at": "q = (0, 1/7, 0)", "equivalent_wavevectors": 2, "frequency_cm-1": 19, "speed_km_per_s": 2.8, "lifetime_ps": 52, "percent_of_heat": 2.3}, {"branch": 1, "at": "q = (0, 1/7, 0)", "equivalent_wavevectors": 2, "frequency_cm-1": 18, "speed_km_per_s": 2.8, "lifetime_ps": 49, "percent_of_heat": 2.2}, {"branch": 2, "at": "q = (1/7, 0, 0)", "equivalent_wavevectors": 2, "frequency_cm-1": 21, "speed_km_per_s": 2.8, "lifetime_ps": 40, "percent_of_heat": 2.1}, {"branch": 2, "at": "q = (0, 0, 1/3)", "equivalent_wavevectors": 2, "frequency_cm-1": 28, "speed_km_per_s": 2.6, "lifetime_ps": 29, "percent_of_heat": 2.0}, {"branch": 1, "at": "q = (1/7, 1/7, 0)", "equivalent_wavevectors": 4, "frequency_cm-1": 28, "speed_km_per_s": 2.7, "lifetime_ps": 24, "percent_of_heat": 2.0}], "heat_capacity_weighted_anharmonic_linewidth_percent_of_frequency": 1.5, "cubic_forces_at_classical_thermal_displacements_percent_of_harmonic": 15, "four_phonon_percent_of_heat_carrying_phonons_scattering": 9, "tunnelling_percent_of_conductivity": 8}, "structure": {"cell": {"a": 6.373, "b": 7.293, "c": 11.302}, "sites": [["Pr", "4c", 0.1115, 0.25, 0], ["Pr", "4d", 0.3877, 0.5405, 0.25], ["Si", "4c", 0.6127, 0.25, 0], ["O", "8e", 0.234, 0.5794, 0.0356], ["O", "8e", 0.453, 0.2289, 0.614], ["Te", "4d", 0.0976, 0.9259, 0.25]], "relaxed_in": "r²SCAN", "starting_structure": "a measured one from the Crystallography Open Database"}, "ground_state": {"method": "r²SCAN", "program": "our DFT code", "energy_above_hull_meV_per_atom": 0, "magnetic_order_without_4f_moments": "none"}, "notes_on_the_results": {"notes": ["The conductivity would be 12% higher without four-phonon scattering, and unchanged in the relaxation-time approximation.", "Our own correction for the longest sound waves, which phono3py's mesh samples poorly, gives 13% of the conductivity.", "The grains' walls are taken to scatter every phonon. The conductivity in grains includes 0.23 W/(m K) of tunnelling, which was calculated again with the walls' scattering added to the modes' widths. The values by axis within one grain include tunnelling.", "Tunnelling isn't calculated again for the mean values without four-phonon scattering and with one isotope of each element, but is held at 0.22 W/(m K).", "By the fitted force constants, the lowest optical mode at Γ is 46 cm⁻¹, with 84% of its kinetic energy on Pr (84% on Pr1); and the lowest mode of the waves that double the cell, at q = (0, 0, 1/2), is 40 cm⁻¹, moving the atoms mostly along b, with 52% of its kinetic energy on Pr (31% on Pr1 and 20% on Pr2) and 36% on Te. A mode can be low because its atoms are heavy, so these shares needn't show which atom is held most loosely.", "A separate calculation of its harmonic spectrum, by frozen waves, found no imaginary mode at its own wavevectors."]}, "run_times": {"this_property": ["Drawing of randomly displaced supercells: 2 s on 4 vCPUs (AMD EPYC).", "Our DFT code, r²SCAN single point, 50 runs: from 11 s (96 atoms, 2 k-points) to 67 s (160 atoms, 6 k-points) on 16 vCPUs (AMD EPYC), summing to 22 min.", "Our DFT code, r²SCAN DFPT permittivity and Born charges with their ground state (32 atoms, 36 k-points, 192-point k-mesh for the field's response in a reduced basis): 7.9 min on 16 vCPUs (AMD EPYC).", "phono3py and FourPhonon, phonon Boltzmann transport with three-phonon scattering and randomly sampled four-phonon processes, after a fit of force constants to given forces (32 atoms, 147 three-phonon q-points): 6.8 min on 16 vCPUs (AMD EPYC).", "Together these used 9.8 vCPU-hours."]}}